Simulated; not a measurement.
{"property": "binding of a point defect to a dislocation", "host": "AlN", "host_structure": "wurtzite", "dislocation": "perfect basal screw dislocation", "burgers_vector": "1/3⟨11-20⟩, 3.11 Å long", "line": "⟨11-20⟩", "form": "shuffle set, in the middle of a six-membered ring (rings as seen along the line)", "defect": "Cr in place of Al", "series": ["Substitutes for Al, and its vacancy, at the perfect basal screw dislocation (shuffle set) in AlN, by defect", "Cr in place of Al at the dislocations of AlN, by dislocation"], "definition": "The defect's energy in the perfect crystal less that at its best place found at the core, each over the same cell without it, so that a positive value means attraction. The defect is defined by the atoms added and removed, and may take any shape. The main value has the Fermi level at the middle of each method's own gap, and on each side the charge that HSE06 makes stable there, among those found. The cores' own bands keep their filling.", "cell": "A periodic cell of 576 atoms, 12.4 Å long along the line, has two straight dislocations of opposite sign. Each lies 15 Å from the nearest other, and the cell was strained to cancel its mean stress, except along the line. They were begun undissociated, and the cell is too small for widely split partials. One dislocation takes the defect.", "method": "Plane-wave PAW DFT in our DFT code, at 0 K, with no vibrations or spin–orbit coupling. Every run has a cutoff of 330 eV (the middle of its fade, and below the program's default for many elements) and Gaussian smearing of 0.01 eV. r²SCAN relaxed the structures, at its own lattice. The values in HSE06 and a dielectric-dependent r²SCAN hybrid (23.6% exact exchange, which is 1/ε∞ in r²SCAN) are single points on those. Each supercell's energy follows our DFT code's search for lower electronic states, magnetic ones included. The reference is a perfect supercell of 576 atoms with the same length along the line. Forces are under 0.02 eV/Å, at the k-point (¼, ¼, ¼). Charged cells have Kumagai and Oba's correction, with r²SCAN's static permittivity (a mean of 8.2), and the two cells are aligned by the potential at the atoms farthest from the cores. A charge counts only where our own test finds its carriers bound to the defect, and not spread through the cell or along a core. A carrier that only a hybrid's own relaxation would trap is missed.", "search": "At the core the learned potential PET-OMat made 57 relaxations, from unlike sites and from random leaps. At each charge of the main search another learned potential relaxed 34 starts. DFT relaxed 21 structures: the lowest of those and some sites picked for their strain or bonding, and at other charges its own lowest. The perfect crystal was searched likewise, with 5 in DFT.", "known_errors": "This kind of calculation missed its small check against measurements. In Si, r²SCAN binds neutral O 44% and neutral B 90% more strongly than measured, and neutral Au 53% more weakly, though measurements average over sites. A weaker check of sites, mostly against images of nitride alloys, passed with 9 of 10: in eight cases in GaN, AlN and diamond (four from one experiment) r²SCAN puts the solute on the observed side of the core, as its size alone would, and in GaN it picks the dislocation that gathers more Al, but not the one that gathers more Mg. Binding energies in other hosts, and the charge levels, are unchecked. In 15 repeats, a cell with 1.8 times the atoms changed r²SCAN's binding by 0.025 eV (3%) on average, and by up to 0.08 eV (20%) for a charged dopant in GaAs. In 5, a longer line changed it by 0.016 eV (1%) on average. In 29 random cases, two searches from different seeds, one twice as wide and neither with exchanges of atoms, gave main values within 0.05 eV in 25. For a vacancy and an interstitial in SiC they differed by 0.6 and 0.7 eV (19 and 66%). In 6 cases the energy at some charge differed by over 0.1 eV, so the other charges and the levels are less sure. On 67 bindings in 14 semiconductors, r²SCAN in VASP differed by 0.024 eV (2%) on average, and at most by 0.18 eV (43%), for Cu in InP. That leaves out five in which VASP ended in another spin state, and those in which it gave no value. In 58 tests of r²SCAN, PBEsol and RPBE on small cells, these settings gave forces within 0.5% of those at 600 eV with the default cores.", "charge": {"at_the_core": 0, "in_the_perfect_crystal": 0}, "binding_energy_eV": {"r²SCAN": 1.36, "HSE06": 1.31, "dielectric-dependent r²SCAN hybrid": 1.35}, "agreement": "All find attraction. They span 0.05 eV, or 4% of their mean size.", "by_charge": {"+3": {"r²SCAN at the core": "4 N at 1.67–1.81 Å, 0.0 μB, but not stable while the clean core is neutral, so the core itself may hold these carriers", "r²SCAN in the perfect crystal": "not calculated"}, "+2": {"r²SCAN at the core": "4 N at 1.70–1.87 Å, 1.0 μB", "r²SCAN in the perfect crystal": "4 N at 1.80–1.82 Å, 1.0 μB", "binding_eV": {"r²SCAN": 0.82, "HSE06": 0.87}}, "+1": {"r²SCAN at the core": "4 N at 1.80–2.03 Å, 2.0 μB", "r²SCAN in the perfect crystal": "4 N at 1.87–1.89 Å, 2.0 μB", "binding_eV": {"r²SCAN": 0.49, "HSE06": 0.41}}, "0": {"r²SCAN at the core": "4 N at 1.98–2.11 Å, 3.0 μB", "r²SCAN in the perfect crystal": "4 N at 1.96–1.98 Å, 3.0 μB", "binding_eV": {"r²SCAN": 1.36, "HSE06": 1.31}}, "−1": {"r²SCAN at the core": "4 N at 2.05–2.22 Å, 4.0 μB", "r²SCAN in the perfect crystal": "4 N at 2.02–2.07 Å, 4.0 μB", "binding_eV": {"r²SCAN": 1.75, "HSE06": 1.71}}, "−2": {"r²SCAN at the core": "4 N + 1 Al at 2.13–2.56 Å, 5.0 μB, but not stable while the clean core is neutral, so the core itself may hold these carriers", "r²SCAN in the perfect crystal": "4 N at 2.11–2.15 Å, 5.0 μB"}}, "charge_levels": {"about": "Transitions between the charges that count, in eV above the perfect crystal's valence edge, so with no shallow, hydrogen-like ones. HSE06 has only the charges that r²SCAN makes stable, or nearly so, in or near its gap, at the core or in the crystal. The core's are given only within the window in which the clean core stays neutral, as judged by the clean array's bands and by opening a bond to trap two carriers, with like trials of one. Here it's narrowed by a deeper trap, which separate runs found by relaxing a guest's charged form without the guest.", "r²SCAN": {"crystal's_gap": 4.91, "in_the_perfect_crystal": {"+2/+1": 0.02, "+1/0": 2.24, "0/−1": 3.29, "−1/−2": 4.45}, "window": [0.28, 4.6], "at_the_core": {"+2/+1": 0.35, "+1/0": 1.37, "0/−1": 2.9}, "binding_eV_with_the_Fermi_level_at_the_window's_ends": [0.56, 1.61]}, "HSE06": {"crystal's_gap": 5.59, "in_the_perfect_crystal": {"+2/+1": 0.14, "+1/0": 2.48, "0/−1": 3.6, "−1/−2": 5.07}, "window": [0.27, 5.17], "at_the_core": {"+2/+1": 0.6, "+1/0": 1.58, "0/−1": 3.19}, "binding_eV_with_the_Fermi_level_at_the_window's_ends": [0.75, 1.61]}}, "by_place": {"about": "r²SCAN's binding at each unlike place that it relaxed, with the charge 0 there and in the perfect crystal.", "columns": ["x from the core's middle (Å)", "y", "the clean site's volume (% over the crystal's)", "nearest atoms", "binding (eV)"], "rows": [[0.9, -1.0, 3.4, "4 N at 1.98–2.11 Å", 1.36], [-0.7, 1.5, 2.7, "4 N at 1.95–2.10 Å", 1.33], [-1.7, -0.7, 0.8, "4 N at 1.90–2.16 Å", 1.01], [1.9, 1.6, -0.3, "4 N at 1.96–2.01 Å", 0.54], [7.3, 6.6, 0.0, "4 N at 1.96–1.97 Å", 0.02, "between the dislocations"]]}, "structures_in_r²SCAN": {"about": "Of the main states. Atoms are given in Å from the guest, with z along the line, and at the core y normal to (0001). The crystal's nearest neighbours are 1.89 Å apart. A Löwdin charge depends on its basis, and suits only a comparison of the two places.", "clean_core": {"period_ang": 3.11, "in_6.21_ang_of_line": {"rings_of_3_4_5_or_7_atoms": {}, "atoms_without_their_four_usual_neighbours": {}}, "shortest_and_longest_bonds_ang": {"Al–N": [1.84, 2.08]}, "least_and_greatest_bond_angle_deg": [91, 133]}, "at_the_core": {"ang_from_the_core's_middle": 1.3, "clean_site's_Voronoi_volume_percent_over_the_crystal's": 3.4, "clean_site's_neighbours": {"N": 4}, "electron's_potential_energy_at_the_clean_site_over_the_far_atoms'_eV": -0.65, "nearest_atoms": "4 N at 1.98–2.11 Å", "ang_off_its_site": 0.23, "host_atoms_that_moved_over_0.3_bonds": 0, "Lowdin_charge_e": 1.31, "moment_added_to_the_cell_muB": 3.0, "guest's_Hirshfeld_moment_muB": 2.75, "atoms": ["Cr 0.00 0.00 0.00", "N 1.17 -0.46 1.53", "N 1.06 -0.46 -1.68", "N 0.07 2.02 0.58", "N -1.72 -0.47 -1.14", "N -1.56 -0.43 2.02", "Al -2.67 0.19 0.31", "Al 1.09 -2.34 1.28", "N 0.10 -2.88 -0.34", "Al 1.01 2.58 -1.00", "Al -1.71 -2.35 -0.83", "Al 0.15 0.14 3.02", "Al 1.05 -2.34 -1.86", "Al 2.82 0.14 -1.48", "Al 0.07 0.12 -3.22", "N 0.05 2.03 -2.59", "Al 2.89 0.16 1.63", "Al -1.68 2.62 1.22", "N -2.68 2.04 -0.22"]}, "in_the_perfect_crystal": {"nearest_atoms": "4 N at 1.96–1.98 Å", "ang_off_its_site": 0.08, "host_atoms_that_moved_over_0.3_bonds": 0, "Lowdin_charge_e": 1.32, "moment_added_to_the_cell_muB": 3.0, "guest's_Hirshfeld_moment_muB": 2.6, "relaxation_volume_from_the_cell's_pressure_ang3": 2.9, "atoms": ["Cr 0.00 0.00 0.00", "N -0.95 -0.53 1.63", "N -1.00 -0.53 -1.61", "N 1.90 -0.53 0.05", "N -0.01 1.98 0.01", "N -0.01 -2.96 0.02", "Al 1.81 -2.42 0.03", "Al -0.94 -2.42 -1.55", "Al -0.92 -2.42 1.59", "Al -0.03 0.08 -3.11", "Al 2.70 0.08 -1.53", "Al 1.79 2.55 0.03", "Al -0.92 2.55 -1.54", "Al -0.91 2.55 1.57", "Al -0.01 0.08 3.14", "Al -2.72 0.08 1.57", "Al 2.71 0.08 1.60", "Al -2.75 0.08 -1.55"]}}, "run_times": ["r²SCAN relaxation of the host alone in the dipole's cell, with a search for lower electronic states, in our DFT code (576 atoms): 324 s on 16 vCPUs (AMD EPYC).", "a search of a defect's sites and shapes, with the learned potential PET-OMat, 2 runs (576 atoms): 144 to 278 s each on 16 vCPUs (AMD EPYC).", "r²SCAN relaxation of the defect in the dipole's cell, with a search for lower electronic states, in our DFT code, 21 runs (576 atoms): 30 to 52 s each on one H100.", "relaxations with a learned potential, and not DFT, 11 runs (576 atoms): 3 to 10 s each on one shared H100.", "r²SCAN relaxation of the host after the guest has left, in the dipole's cell, with a search for lower electronic states, in our DFT code, 2 runs (576 atoms): 20 s each on one H100.", "HSE06 single point of the defect in the dipole's cell, with a search for lower electronic states, in our DFT code, 6 runs (576 atoms): 42 to 81 s each on one H100.", "HSE06 single point of the host alone in the dipole's cell, with a search for lower electronic states, in our DFT code (576 atoms): 27 s on one H200.", "r²SCAN relaxation of carriers that the clean core traps, in the dipole's cell, with a search for lower electronic states, in our DFT code, 4 runs (576 atoms): 396 to 1,771 s each on 16 vCPUs (AMD EPYC, Intel Xeon).", "HSE06 single point of carriers that the clean core traps, in the dipole's cell, with a search for lower electronic states, in our DFT code (576 atoms): 1,418 s on 32 vCPUs (AMD EPYC).", "dielectric-dependent r²SCAN hybrid single point of the defect in the dipole's cell, with a search for lower electronic states, in our DFT code (576 atoms): 103 s on one H100.", "dielectric-dependent r²SCAN hybrid single point of the host alone in the dipole's cell, with a search for lower electronic states, in our DFT code (576 atoms): 50 s on one H200.", "r²SCAN relaxation of the host alone in the perfect supercell, with a search for lower electronic states, in our DFT code (576 atoms): 280 s on 16 vCPUs (AMD EPYC).", "r²SCAN relaxation of the defect in the perfect supercell, with a search for lower electronic states, in our DFT code, 5 runs (576 atoms): 30 to 54 s each on one H100.", "HSE06 single point of the defect in the perfect supercell, with a search for lower electronic states, in our DFT code, 5 runs (576 atoms): 36 to 147 s each on one H100.", "HSE06 single point of the host alone in the perfect supercell, with a search for lower electronic states, in our DFT code (576 atoms): 33 s on one H100.", "dielectric-dependent r²SCAN hybrid single point of the defect in the perfect supercell, with a search for lower electronic states, in our DFT code (576 atoms): 202 s on one H100.", "dielectric-dependent r²SCAN hybrid single point of the host alone in the perfect supercell, with a search for lower electronic states, in our DFT code (576 atoms): 37 s on one H200."]}